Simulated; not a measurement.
{"formula": "Ca3BiN", "space_group": "P6_3/mmc", "property": "orbital make-up of the electronic states", "method": {"name": "r²SCAN+rVV10, with Löwdin's projections of the states", "program": "our DFT code", "known_error": "In our tests on 61 crystals, our DFT code and VASP agreed within 0.05 eV on a centre and 1 point on a share nine times in ten, but another choice of orbitals often changes a share by 10 to 60% of itself, and typically moves a centre by 0.1 eV, or by 0.3 for an early metal's d and 0.7 for a metal's p."}, "notes": ["Our DFT code projects the states on free atoms' orbitals, made orthogonal by Löwdin's method, and our own script averages over energy, so counts and shares are approximate.", "A shell's centre is the mean energy of the middle 80% of its filled states, over all its element's atoms, and its marks are the means around their 10% and 90% points. Its count includes its share of the bonds, so a formally empty shell has one too.", "What a shell has below the lowest energy that is counted, as in the 2s bands of N, O and F, is left out, so its count can be short.", "Energies are from the valence-band top, and states are counted down to −12 eV, or −17 for Bi 6s. A shell may have gaps between its marks, so its centre is a mean and needn't be a level. Weight in a distant band can pull a mark far out, and the centre too.", "The shares of the highest filled and the lowest empty state are means over any states that are degenerate with them. Those within 0.3 eV can differ, since a flatter band nearby can outweigh that state.", "The empty d shell of Ca is projected on for the shares, and not for the counts.", "The d shell of Ca is wide enough to take in part of the neighbours' states, so its weight in the filled states can be too high.", "These states are calculated without spin–orbit coupling, which would split Bi 6p.", "The remaining notes are on the crystal's structure and ground state.", "Without spin–orbit coupling, the gap in r²SCAN+rVV10 of a compound of Pb, Bi or Po can be far wider than the real one, as it is in PbTe and Bi₂Te₃.", "With spin–orbit coupling a gap in r²SCAN+rVV10 is usually too narrow, so it needn't be nearer the real one than the gap without."], "caution": "Some of these results are doubtful; see the notes after them.", "values": {"filled_shells": {"Bi 6s": {"electrons_per_atom": 1.8, "centre_eV": -10.42, "lower_mark_eV": -10.5, "upper_mark_eV": -10.2}, "Bi 6p": {"electrons_per_atom": 4.9, "centre_eV": -1.89, "lower_mark_eV": -3.1, "upper_mark_eV": -1.1}, "N 2p": {"electrons_per_atom": 4.9, "centre_eV": -1.96, "lower_mark_eV": -2.9, "upper_mark_eV": -1.0}}, "shares_within_0.3_eV_of_the_valence_band_top_percent": {"N 2p": 53, "Bi 6p": 34, "Ca 3d": 10, "the rest": 3}, "shares_within_0.3_eV_of_the_conduction_band_bottom_percent": {"Ca 3d": 40, "Bi 6s": 2, "N 2p": 2, "Bi 6p": 2, "the rest": 54}, "shares_of_the_highest_filled_state_percent": {"N 2p": 54, "Bi 6p": 43, "Ca 3d": 1, "the rest": 2}, "shares_of_the_lowest_empty_state_percent": {"Bi 6s": 18, "Ca 3d": 8, "the rest": 74}}, "structure": {"cell": {"a": 6.89, "c": 5.968}, "sites": [["Ca", "6h", 0.8486, 0.6972, 0.25], ["Bi", "2c", "1/3", "2/3", 0.25], ["N", "2a", 0, 0, 0]], "relaxed_in": "r²SCAN+rVV10", "starting_structure": "a calculated one from the Alexandria database"}, "ground_state": {"method": "r²SCAN+rVV10", "program": "our DFT code", "energy_above_hull_meV_per_atom": 58, "magnetic_order": "none"}, "notes_on_the_results": {"notes": ["The rest of the states lies in shells that aren't named, such as most elements' outer s, or in no orbital, as between the atoms. At the conduction-band bottom it is so large that the named shells are a poor description. Most metals' empty p shells aren't projected on, so their neighbours' counts and shares take in part of that weight.", "The remaining notes are on the crystal's structure and ground state.", "The crystal lies 58 meV per atom above another structure of this formula, a measured one (COD 1527230) in space group Pm-3m."]}, "run_times": {"this_property": ["Our DFT code, r²SCAN+rVV10 single point with density of states, 2 runs (10 atoms, 5×5×5 k-mesh, 10×10×10 k-mesh for the density of states): 13 to 18 s each on 16 vCPUs (AMD EPYC).", "Of these, the runs added for the analysis of the shells (methods run: r²SCAN+rVV10) used 3.5 vCPU-minutes.", "Of these, the runs added for the analysis of the band edges (methods run: r²SCAN+rVV10) used 4.8 vCPU-minutes.", "A calculation may also rest on runs that weren't added for it."]}}